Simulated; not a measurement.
{"formula": "Cs4Pr6OsI13", "space_group": "C2/m", "property": "orbital make-up of the electronic states", "method": {"name": "r²SCAN+rVV10, with Löwdin's projections of the states", "program": "our DFT code", "known_error": "In our tests on 61 crystals, our DFT code and VASP agreed within 0.05 eV on a centre and 1 point on a share nine times in ten, but another choice of orbitals often changes a share by 10 to 60% of itself, and typically moves a centre by 0.1 eV, or by 0.3 for an early metal's d and 0.7 for a metal's p."}, "notes": ["Our DFT code projects the states on free atoms' orbitals, made orthogonal by Löwdin's method, and our own script averages over energy, so counts and shares are approximate.", "A shell's centre is the mean energy of the middle 80% of its filled states, over all its element's atoms, and its marks are the means around their 10% and 90% points. Its count includes its share of the bonds, so a formally empty shell has one too.", "Energies are from the valence-band top, and states are counted down to −12 eV, or −17 for Cs 5p, Pr 5d and I 5p. A shell may have gaps between its marks, so its centre is a mean and needn't be a level. Weight in a distant band can pull a mark far out, and the centre too.", "The shares of the highest filled and the lowest empty state are means over any states that are degenerate with them. Those within 0.3 eV can differ, since a flatter band nearby can outweigh that state.", "The rest of the states lies in shells that aren't named, such as most elements' outer s, or in no orbital, as between the atoms. Most metals' empty p shells aren't projected on, so their neighbours' counts and shares take in part of that weight.", "The empty d shell of Cs isn't projected on, so the other atoms' shares take in part of that weight.", "The d shell of Pr is wide enough to take in part of the neighbours' states, so its weight in the filled states can be too high.", "These states are calculated without spin–orbit coupling, which would split Cs 5p, I 5p and Os 5d.", "The remaining notes are on the crystal's structure and ground state.", "Pr is calculated as trivalent, with its 4f electrons held in the core, so their moment and levels are left out. Its PAW file is pslibrary's, regenerated with an added f projector that was set by agreement with VASP.", "The ground state's values with spin–orbit coupling are our DFT code's without it, plus the changes that VASP finds in r²SCAN, since our DFT code can't add it with our PAW files that hold 4f electrons in the core.", "r²SCAN+rVV10 can choose the wrong magnetic order, or give one to a crystal that really has none."], "caution": "The crystal's structure or ground state is in some doubt; see the notes after the results.", "values": {"filled_shells": {"Cs 5p": {"electrons_per_atom": 6.0, "centre_eV": -10.52, "lower_mark_eV": -10.6, "upper_mark_eV": -10.5}, "Pr 5d": {"electrons_per_atom": 2.1, "centre_eV": -2.79, "lower_mark_eV": null, "upper_mark_eV": -0.2}, "Os 5d": {"electrons_per_atom": 6.8, "centre_eV": -2.2, "lower_mark_eV": -2.6, "upper_mark_eV": -1.8}, "I 5p": {"electrons_per_atom": 5.4, "centre_eV": -4.22, "lower_mark_eV": -5.2, "upper_mark_eV": -3.4}}, "shares_within_0.3_eV_of_the_valence_band_top_percent": {"Pr 5d": 75, "I 5p": 7, "the rest": 18}, "shares_within_0.3_eV_of_the_conduction_band_bottom_percent": {"Pr 5d": 77, "I 5p": 7, "the rest": 16}, "shares_of_the_highest_filled_state_percent": {"Pr 5d": 73, "I 5p": 8, "the rest": 19}, "shares_of_the_lowest_empty_state_percent": {"Pr 5d": 77, "I 5p": 7, "the rest": 16}}, "structure": {"cell": {"a": 14.4, "b": 13.775, "c": 12.367, "beta": 119.82}, "sites": [["Cs", "4g", 0, 0.2856, 0], ["Cs", "4i", 0.3222, 0, 0.2091], ["Pr", "4i", 0.0102, 0, 0.7275], ["Pr", "8j", 0.1602, 0.1452, 0.5852], ["Os", "2c", 0, 0, 0.5], ["I", "2a", 0, 0, 0], ["I", "4h", 0, 0.3304, 0.5], ["I", "4i", 0.3733, 0, 0.7243], ["I", "8j", 0.1663, 0.1668, 0.3259], ["I", "8j", 0.191, 0.164, 0.8623]], "relaxed_in": "r²SCAN+rVV10", "starting_structure": "a calculated one from the Materials Project"}, "ground_state": {"method": "r²SCAN+rVV10", "program": "our DFT code", "energy_above_hull_meV_per_atom": 0, "magnetic_order_without_4f_moments": "antiferromagnetic"}, "notes_on_the_results": {"notes": ["Part of Pr 5d lies far down, among the s bands, which pull its lower mark down to −7.5 eV, so that isn't given as a value.", "The highest energy at which Cs 5p holds most of the states is −10.44 eV, and the next band begins 4.85 eV above that.", "The remaining notes are on the crystal's structure and ground state.", "Each spin is spread over several atoms or lies between them. The spin density's absolute value adds up to 1.27 μB per formula unit, and the moments within atomic spheres, without their signs, to 0.39. The state that counts as parallel spins has a net moment of 1.00 μB per formula unit.", "The ground state's band edges weren't searched for again with spin–orbit coupling, so its gap with that may be too wide.", "In r²SCAN+rVV10, a gap as narrow as this crystal's is often half the real one, or less."]}, "run_times": {"this_property": ["Our DFT code, r²SCAN+rVV10 single point with density of states (48 atoms, 3×3×3 k-mesh, 108-point k-mesh for the density of states, spin-polarised): 14 min on 16 vCPUs (Intel Xeon)."]}}